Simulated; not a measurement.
{"material": "amorphous Si₆₁Ga₃₉ oxide", "nominal_atomic_percent": {"Ga": 13.9, "O": 64.35, "Si": 21.75}, "how_its_cells_were_made": "The learned potential PET-MAD-S 1.6 cooled 6 melts of about 101 atoms (starting temperature 4000 to 4500 K) at 88 to 98 K/ps, with its pressure corrected to DFT's, to 45% of their starting temperature, and then to 300 K in a few ps. VASP, in r²SCAN+rVV10 without spin, then relaxed each glass's atoms and volume at 0 K. Springs kept the hot anions from pairing. So fast a quench leaves more disorder than a real glass has, and the composition may really crystallise or unmix.", "cell": "Number 6 of 6. One cell's values scatter about the glass's.", "atoms_in_the_cell": {"Ga": 14, "O": 65, "Si": 22}, "structure": {"method": "A learned potential's quench, last relaxed in r²SCAN+rVV10 by our DFT code.", "cubic_cell_side_angstrom": 11.673, "positions_angstrom": {"Ga": [[8.77, 7.43, 4.38], [7.53, 9.89, 7.31], [6.66, 8.71, 2.55], [10.99, 5.68, 5.86], [1.45, 3.39, 1.53], [6.19, 11.49, 9.44], [1.44, 9.86, 7.72], [2.87, 1.22, 6.74], [2.43, 8.56, 4.84], [3.9, 3.95, 2.68], [4.17, 3.2, 8.41], [11.31, 9.16, 5.06], [4.22, 10.17, 7.46], [5.47, 10.08, 4.99]], "O": [[4.86, 4.53, 7.46], [3.59, 8.18, 10.89], [0.5, 5.2, 4.6], [4.69, 11.61, 0.91], [11.49, 9.99, 8.31], [3.88, 9.38, 5.64], [8.88, 9.51, 8.42], [10.38, 10.65, 5.26], [4.57, 3.6, 1.05], [4.79, 1.42, 3.89], [2.61, 5.91, 7.12], [6.55, 2.17, 5.66], [11.01, 9.22, 1.54], [8.38, 8.46, 3.04], [2.2, 4.85, 2.61], [4.98, 6.77, 6.15], [2.19, 3.96, 11.67], [8.63, 0.34, 3.79], [3.16, 11.36, 3.05], [10.42, 9.79, 10.65], [9.92, 2.12, 10.94], [4.4, 6.85, 8.74], [9.79, 4.32, 6.08], [9.73, 1.55, 5.85], [10.4, 7.48, 5.12], [7.32, 11.22, 10.76], [4.41, 3.44, 10.13], [9.87, 0.21, 9.1], [5.66, 7.73, 3.76], [6.66, 8.86, 5.84], [5.9, 9.97, 8.28], [7.54, 6.46, 5.25], [0.02, 6.42, 7.35], [1.77, 6.97, 9.34], [0.38, 6.84, 2.54], [7.07, 0.32, 1.64], [2.56, 6.93, 4.13], [2.36, 1.27, 5.04], [2.68, 2.38, 2.68], [11.03, 0.13, 0.65], [4.45, 0.05, 9.88], [2.65, 11.24, 7.45], [2.41, 2.54, 7.96], [5.27, 11.45, 6.19], [7.94, 11.23, 6.14], [6.49, 9.43, 0.92], [3.0, 9.03, 8.43], [0.12, 2.89, 6.86], [7.13, 2.45, 3.16], [5.09, 3.97, 4.04], [9.62, 2.68, 8.26], [5.64, 10.37, 3.23], [3.07, 1.61, 11.49], [6.81, 0.96, 8.16], [2.62, 10.59, 11.43], [4.57, 1.79, 7.27], [1.15, 8.97, 6.12], [0.94, 9.14, 3.59], [1.64, 8.39, 0.94], [9.21, 1.83, 1.72], [8.88, 10.39, 1.01], [1.05, 4.51, 8.83], [0.22, 1.96, 9.3], [3.88, 9.25, 1.69], [11.56, 2.64, 1.39]], "Si": [[10.27, 1.73, 9.41], [9.21, 0.11, 5.28], [10.47, 1.67, 0.74], [10.38, 10.31, 0.51], [3.21, 7.71, 9.4], [3.6, 3.18, 11.48], [10.14, 10.27, 9.12], [0.89, 3.01, 8.28], [6.01, 1.14, 6.79], [1.32, 5.96, 8.14], [10.14, 2.88, 6.7], [8.02, 1.22, 2.58], [0.57, 8.4, 2.14], [1.4, 5.98, 3.53], [5.91, 2.57, 4.2], [4.24, 5.98, 7.35], [2.94, 9.11, 0.37], [3.19, 1.2, 3.68], [7.38, 10.77, 0.61], [3.7, 0.15, 11.29], [6.17, 7.33, 5.24], [4.39, 10.7, 2.2]]}}, "density": {"method": "The volume that VASP's r²SCAN+rVV10 gave after the learned potential's quench.", "known_error": "It was 4% from the measured density (root mean square) in 45 oxide glasses and dense films.", "caution": "Some of these results are doubtful; see the notes after them.", "g_per_cm3": 2.75, "notes_on_the_results": {"caution": ["In this cell, 11% of the volume lies over 2.2 Å from any atom, where another cell of this glass has 3%. Such holes can put the density, the conductivity and the dielectric constants far under a dense film's."]}}, "thermal_conductivity": {"method": "Calculated by the harmonic theory of Allen and Feldman, in r²SCAN+rVV10 without spin, by our plane-wave PAW DFT code. That relaxed the cell's atoms again at its volume, to 0.003 eV/Å, and found its force constants by perturbation theory, at 500 eV and Γ. They were interpolated to 4×4×4 wavevectors, with the long-ranged forces of the Born charges. A mode's diffusivity sums its couplings to the others by the heat flux, and we gave that sum's delta function a Gaussian's standard deviation of 1.4 meV, which is four spacings of the lower half of the modes. The modes have Bose–Einstein statistics, and the structure is frozen at every temperature. Anharmonicity, the long free paths of sound waves, any electrons' heat and a film's interfaces are left out.", "known_error": "It usually reads low, and it failed its check on films. For about 55 bulk oxide glasses at room temperature, it gave a median 0.8 of the measured value, and 0.65 to 1.1 for eight in ten. About a quarter of those were measured as diffusivities, which we multiplied by our own heat capacities. For 19 oxide and nitride films the median was 0.8 too, but that range was 0.5 to 1.6, and it predicted the changes between one laboratory's films no better than assuming none. In–Zn and In–Ga–Zn oxides read 0.45 to 0.75, and no oxide of Hf or Zr could be checked. Other temperatures are nearly unchecked, and the cold values can be much lower still, as Si₃N₄'s was at 100 K.", "at_300_k_w_per_m_k": 0.57, "along_x_y_and_z_at_300_k_w_per_m_k": [0.56, 0.495, 0.653], "by_temperature_w_per_m_k": {"100 K": 0.335, "150 K": 0.429, "200 K": 0.491, "250 K": 0.535, "300 K": 0.57, "400 K": 0.618, "500 K": 0.648, "600 K": 0.669}}, "dielectric_response": {"method": "Perturbation theory in r²SCAN+rVV10 by our DFT code, on a shifted 2×2×2 mesh, with the ions' part from the harmonic modes at Γ. One soft mode can dominate that part in a cell.", "known_error": "These weren't themselves checked against measurements. In 356 oxide cells both constants were a median 2% above those of a method in VASP, whose static constant erred by about 25% against measured oxides. That one was 1.6 to 1.8 times too high for five of nine films with much La or Zr, and only 0.4 to 0.6 of the four highest measured constants, those of Nb₂O₅, SrTa₂O₆, LaLuO₃ and a bismuth borate.", "electronic_dielectric_constant": 2.3, "static_dielectric_constant": 4.83, "mean_born_charges_e": {"Ga": 2.61, "O": -1.64, "Si": 3.17}}, "run_times": ["r²SCAN+rVV10 relaxation, perturbation theory with a field and Allen–Feldman sums in our DFT code (101 atoms): 1,024 s on 16 vCPUs (AMD EPYC)."]}